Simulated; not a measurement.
{"formula": "NaEuAs2O7", "space_group": "C2", "property": "effective masses", "method": {"name": "r²SCAN without spin–orbit coupling or phonons, as the bare bands' conductivity masses, averaged over each edge's carriers at 300 K", "program": "The DFT code and BoltzTraP2 26.3.1"}, "notes": ["A carrier's mass is the harmonic mean over directions.", "The distance to the next band is the least at one k-point, among the states within 0.1 eV of the edge.", "A density-of-states mass is that of one band with both spins which would hold as many carriers.", "Spin–orbit coupling on its heavy atoms can change the masses markedly.", "The moments are held in their order, which a real crystal may have lost at 300 K. Another order, even of nearly the same energy, can halve or double a heavy mass.", "Values are capped at 50 mₑ. A heavier mass is only rough, and the interpolation's noise can make it far too light.", "Coordinates of k are in the reciprocal axes of the conventional cell.", "The remaining notes are on the crystal's structure and ground state.", "r²SCAN puts Eu's filled 4f levels too high, which narrows the gap of a compound of divalent Eu or closes it, and its volume can be 5% too small. It also binds trivalent Eu too weakly, by about 0.6 eV for each Eu atom beyond its usual error, in our test against measurement.", "Beside the open 4f shell of trivalent Ce, Eu or Yb, the gap in r²SCAN usually opens at the 4f levels, and was 4 to 8 times too narrow in our tests on five oxides.", "r²SCAN can choose the wrong magnetic order, or give one to a crystal that really has none."], "caution": "Some of these results are doubtful; see the notes after them.", "structure": {"cell": {"a": 7.144, "b": 9.36, "c": 5.017, "beta": 102.62}, "sites": [["Na", "2a", 0, 0, 0], ["Eu", "2a", 0, 0.6159, 0], ["As", "4c", 0.213, 0.2902, 0.4159], ["O", "2b", 0, 0.2305, 0.5], ["O", "4c", 0.1281, 0.8036, 0.2871], ["O", "4c", 0.1828, 0.4452, 0.2497], ["O", "4c", 0.2519, 0.1539, 0.219]], "relaxed_in": "r²SCAN", "starting_structure": "a calculated one from the Alexandria database"}, "values": {"electron_mass_mₑ": 14, "electron_masses_by_direction_mₑ": {"at 24° from [101]": 9.2, "along b": 11, "at 4° from [10−1]": "over 50"}, "electron_density_of_states_mass_mₑ": 11, "effective_density_of_conduction_states_at_300_K_per_cm3": 9e+20, "conduction_bottom_at": "near k = (0.61, 0, 0.16)", "distance_to_the_next_conduction_band_of_its_spin_eV": 3.3, "distance_to_the_conduction_bottom_of_the_other_spin_eV": 3.27, "hole_mass_mₑ": 7.2, "hole_masses_by_direction_mₑ": {"along b": 4.6, "at 18° from the normal to the bc plane": 7.1, "at 18° from c": 18}, "hole_density_of_states_mass_mₑ": 5.0, "effective_density_of_valence_states_at_300_K_per_cm3": 2.8e+20, "valence_top_at": "Γ", "distance_to_the_next_valence_band_of_its_spin_eV": 0.07, "distance_to_the_valence_top_of_the_other_spin_eV": 0.66}, "ground_state": {"method": "r²SCAN", "program": "dft", "energy_above_hull_meV_per_atom": 27, "magnetic_order": "ferromagnetic", "kind_of_order_is_decided_in_this_method": false}, "notes_on_the_results": {"notes": ["Electrons, whose edge lies at a point near k = (0.61, 0, 0.16): 9.18 mₑ at 24° from [101], 11.3 along b and 74 at 4° from [10−1], with a harmonic mean of 14.2. Their density-of-states mass, that of one band with both spins which would hold as many carriers as all their valleys do, is 10.9 mₑ. At the edge's own wavevector, the next band of its spin lies 4.50 eV higher. Among the states within 0.1 eV of the edge, that vertical distance falls to about 3.30 eV. The other spin's edge lies about 3.27 eV higher.", "HSE06 puts the conduction bottom at zone-boundary point k = (0, 0, 0.5), so the electrons' masses may differ from these.", "HSE06 puts the valence top at zone-boundary point k = (0, 0, 0.5), so the holes' masses may differ from these.", "The gap of these bands, 0.65 eV, is well under HSE06's, 3.85, so their edges may be other states than the real ones, or have other shapes.", "The remaining notes are on the crystal's structure and ground state.", "Its Eu has a moment of about 6 μB, which marks it as trivalent, or nearly so. The real trivalent ion has no moment in its ground state, since its orbital moment, which is left out here, cancels its spin. r²SCAN also puts its one empty majority-spin 4f level at or just above the Fermi level, which closes any real gap or makes it far too narrow.", "The magnetic order is undecided, since the lowest states are too close to rank with confidence.", "The gap depends on the order: in r²SCAN and on the same k-points, another state, with opposed spins and no net moment, has a gap that is 0.08 eV wider."], "on_the_method": {"known_error": "We have no test on magnets or on bands as narrow as its electrons' and holes', whose masses depend strongly on the functional, and whose real carriers often hop as small polarons."}}, "run_times": {"this_property": ["r²SCAN single point with band energies, 6 runs (11 atoms, 288 k-points, spin-polarised): from 25 s (bands at 97 k-points) to 81 s (bands at 306 k-points) on 16 vCPUs (Intel Xeon), summing to 5.1 min.", "BoltzTraP2, band interpolation and Boltzmann transport (11 atoms, 4 bands, 368 irreducible k-points): 6 s on 4 vCPUs (Intel Xeon).", "Together these used 82 vCPU-minutes."]}}